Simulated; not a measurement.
{"formula": "Ag3F5", "space_group": "C2/m", "property": "magnetic ground state among collinear orders", "method": {"name": "r²SCAN", "program": "dft", "known_error": "On oxides and halides that come out as metals without a U in our tests, it told rightly whether a magnet has a net moment or is an antiferromagnet in 25 of 44, and gave moments to 32 of 38 that have no magnetic order. Its competing phases and elements may have used one too. Put on one zero, their energies agreed within 0.13 meV per atom in nine of ten, but about one magnetic run in fifty ended in another state."}, "notes": ["The moments are spins alone, and a site's is that within a sphere whose radius is about 0.4 of its atom's shortest bond.", "A label such as Ag1 counts that element's sites, in the structure's order.", "Without a U, r²SCAN can turn an insulating oxide or halide with moments into a metal.", "r²SCAN can give a metal moments that are too large, or that the real one lacks, and can choose the wrong order."], "caution": "Some of these results are doubtful; see the notes after them.", "values": {"magnetic_order": "ferrimagnetic", "kind_of_order_is_decided_in_this_method": false, "net_moment_μB_per_formula_unit": 1.0, "magnetisation_T": 0.098, "site_moments_μB": {"Ag1": -0.43, "Ag2": 0.23, "Ag3": 0.4, "Ag4": 0.34, "F1": 0.13, "F2": 0.14}, "spin_polarisation_at_fermi_level_percent": -100, "whole_band_gap_of_the_insulating_spin_eV": 0.54, "list_of_orders": [{"order": "the ground state's order (spins opposed in none of the Ag4–Ag4 pairs at 3.56 Å, all of the Ag1–Ag3 pairs at 3.59 Å, all of the Ag1–Ag4 pairs at 3.79 Å, none of the Ag3–Ag3 pairs at 3.86 Å and all of the Ag1–Ag3 pairs at 3.96 Å)", "energy_meV_per_magnetic_atom": 0}, {"order": "spins opposed in none of the Ag4–Ag4 pairs at 3.56 Å, none of the Ag1–Ag3 pairs at 3.59 Å, none of the Ag1–Ag4 pairs at 3.79 Å, all of the Ag3–Ag3 pairs at 3.86 Å and all of the Ag1–Ag3 pairs at 3.96 Å (0.4 μB on only 5/6 of the Ag)", "energy_meV_per_magnetic_atom": 3.6}, {"order": "spins opposed in none of the Ag4–Ag4 pairs at 3.56 Å, all of the Ag1–Ag3 pairs at 3.59 Å, half of the Ag1–Ag4 pairs at 3.79 Å, none of the Ag3–Ag3 pairs at 3.86 Å and all of the Ag1–Ag3 pairs at 3.96 Å", "energy_meV_per_magnetic_atom": 5.1}, {"order": "spins opposed in all of the Ag4–Ag4 pairs at 3.56 Å, all of the Ag1–Ag3 pairs at 3.59 Å, half of the Ag1–Ag4 pairs at 3.79 Å, none of the Ag3–Ag3 pairs at 3.86 Å and all of the Ag1–Ag3 pairs at 3.96 Å (0.4 μB on only 5/6 of the Ag)", "energy_meV_per_magnetic_atom": 18.3}]}, "structure": {"cell": {"a": 6.944, "b": 10.991, "c": 6.699, "beta": 111.17}, "sites": [["Ag", "2a", 0, 0, 0], ["Ag", "2d", 0, 0.5, 0.5], ["Ag", "4g", 0, 0.3266, 0], ["Ag", "4h", 0, 0.1618, 0.5], ["F", "4i", 0.1456, 0, 0.4042], ["F", "8j", 0.0766, 0.322, 0.3353], ["F", "8j", 0.1812, 0.134, 0.939]], "relaxed_in": "r²SCAN", "starting_structure": "a calculated one from the Alexandria database"}, "ground_state": {"method": "r²SCAN", "program": "dft", "energy_above_hull_meV_per_atom": 17}, "notes_on_the_results": {"notes": ["By their coarse meshes of k-points, the list's energies can be several meV off.", "The polarisation is averaged over about 0.1 eV, and is negative since it favours the minority spin.", "The magnetic order is undecided, since the lowest states are too close to rank with confidence. One of them has opposed spins and no net moment, and the values are for another. Spins are parallel out to 3.56 Å, and opposed in all of the Ag1–Ag3 pairs at 3.59 Å and in none of the Ag2–Ag4 pairs at 3.72 Å.", "This is the lowest state found from 44 collinear starts. The list's distances and energies, per Ag, are from rougher runs with fewer k-points, on the structure relaxed from parallel spins. Some spins of a parallel start turned over by themselves, so there is no relaxed parallel state to compare with. The list leaves out further states, from +7.1 up.", "It is a half-metal, with its gap in the majority spin."]}}